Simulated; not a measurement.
{"conductor": "Mo (bcc)", "boundary": "Σ13 (510)[001] symmetric tilt boundary", "disorientation_deg": 22.6, "guest": "Ta", "series": ["The resistance that guests add to the Σ13 (510)[001] symmetric tilt boundary of Mo (bcc)", "The resistance that Ta adds to conductors' grain boundaries"], "method": "Landauer transmission at zero bias between two semi-infinite perfect crystals, from plane-wave PAW DFT in our DFT code, in r²SCAN, PBEsol and LAK (the meta-GGA of Lebeda, Aschebrock and Kümmel), all on one structure. The junction's potential comes from a slab of 80 atoms, with about 15 Å or more of each crystal, k-points that span 38 Å or more, a Gaussian smearing of 0.1 eV and no search for lower electronic states. Each crystal's potential comes from a bulk run of its own. The plane waves fade out smoothly around 450 eV in r²SCAN, 300 eV in PBEsol and 570 eV in LAK. The conductance per area, G, is averaged over the electrons' energies at 300 K, with the atoms at rest, and is summed over 1,692 inequivalent k-points in r²SCAN, which the program refined. With G₁ and G₂ the perfect crystals' ballistic conductances, the specific resistance is 1/G − (1/G₁ + 1/G₂)/2, a formula that takes the arriving electrons' directions to be randomised. 1 fΩ m² is 10⁻¹⁵ Ω m². Those sizes and methods are of the cell with 3.95 guests per nm². The clean boundary has the same cutoffs, in its own repeat.", "structure_found_by": "The clean boundary is flat, ordered and at 0 K. 3,068 trials on interatomic potentials, ranked by the learned potential PET-MAD, proposed its forms. r²SCAN relaxed the best in a periodic bicrystal, whose boundaries are about 13 Å apart, and this is the lowest that ended soundly, or the simplest that ties with it. It was then set between two perfect crystals at r²SCAN's lattice, which were held at the offset of that bicrystal's grains, and r²SCAN relaxed the 20 Å between them again, in a slab with about 7 Å or more of each. At 1.32 guests per nm², a learned potential proposed the guest's sites, r²SCAN relaxed 6 of them, and the lowest sound one was taken. Each denser cell starts from that site in a smaller repeat, with no new search, so it needn't be the lowest form at its coverage, and whether it would form wasn't calculated. Every cell was relaxed as a bicrystal with guests at one of its two boundaries, whose grains could part and slide, and then between perfect crystals as the clean one was. The guests are an ordered array, and not a random one. The dilute guest had no moment over 0.1 μB, so no cell has spin.", "tests": "On 15 ordered grain boundaries in 11 conductors, 25 Å of each crystal in the slab changed the resistance by at most 0.5%. Relaxing a region about 10 Å thicker around each of those boundaries changed its resistance by at most 2%. As a second code, SIESTA with TBtrans repeated 200 of our smaller ordered boundaries in PBEsol, on the same structures and by the same formula. Of those, 95 had a guest, and 183 were drawn at random. It gave no result on 2 more. Our DFT code's whole resistance differed from SIESTA's by a median 1.3%, and by at most 20%. In seven null tests, in which the guest was the host's own atom in a shaken supercell, the resistance came within 1.5% of the clean boundary's, and our margin for a real change is twice that. Without the refined run, what the guests add in the main method moved by a median 0.2% of the clean boundary's resistance, and by at most 3%, in 51 cells of 19 cases. A null test at copper's coherent twin was then 3.6% off, so without that run the margin is 7% at a boundary that reflects under a tenth.", "lab_check": "We found no usable measurement of what a known amount of an impurity adds to a boundary's resistance. On elemental metals' clean boundaries this method missed its lab check, as in earlier studies, since real polycrystals resisted up to several times as much.", "the_dilute_site": {"about": "In r²SCAN, PBEsol and RPBE, on r²SCAN's structures, scaled to each method's lattice, at a fixed length and at 0 K. A negative energy favours the boundary over the guest's lowest site in the bulk. In 20 tests, twice the area moved such an energy by about 0.04 eV on average (3 to 6% of the mean size), and by 0.2 eV at most. The lab check above isn't of these energies.", "sort": "in place of Mo", "distance_from_the_boundary's_plane_A": 0.0, "segregation_energy_eV": {"r²SCAN": -0.35, "PBEsol": -0.36, "RPBE": -0.35}}, "by_coverage": [{"guests_per_nm2": 1.32, "guests'_spacing_along_their_rows_and_between_those_A": [9.3, 8.1], "doubts": ["Some of these results are doubtful; see the notes after them."], "results": {"r²SCAN": {"specific_resistance_fOhm_m2": 0.593, "conductance_per_fOhm_m2": 0.7127, "perfect_crystal's_ballistic_conductance_per_fOhm_m2": 1.23, "percent_of_channels_reflected": 42.3, "program's_estimate_of_the_k_sum's_error_in_the_conductance_percent": 0.8}, "PBEsol": {"specific_resistance_fOhm_m2": 0.562, "conductance_per_fOhm_m2": 0.7416, "perfect_crystal's_ballistic_conductance_per_fOhm_m2": 1.27, "percent_of_channels_reflected": 41.7, "program's_estimate_of_the_k_sum's_error_in_the_conductance_percent": 0.7}, "LAK": {"specific_resistance_fOhm_m2": 0.631, "conductance_per_fOhm_m2": 0.6804, "perfect_crystal's_ballistic_conductance_per_fOhm_m2": 1.19, "percent_of_channels_reflected": 42.9, "program's_estimate_of_the_k_sum's_error_in_the_conductance_percent": 0.8}}, "clean_boundary's_specific_resistance_fOhm_m2": {"r²SCAN": 0.588, "PBEsol": 0.56, "LAK": 0.625}, "added_resistance_fOhm_m2": {"r²SCAN": 0.005, "PBEsol": 0.002, "LAK": 0.006}, "added_as_percent_of_the_clean": {"r²SCAN": 1, "PBEsol": 0, "LAK": 1}, "agreement": "The change is within our margin of 3% in every method.", "in_r²SCAN": {"guest's_neighbours_within_1.25_times_its_shortest_bonds_A": {"Mo": [2.93, 2.93, 2.94, 2.94, 2.97, 2.97, 2.98, 2.98, 3.15, 3.15, 3.2, 3.24, 3.24, 3.52, 3.52]}, "widening_over_the_clean_boundary_A": 0.03, "grains'_slide_from_the_start_A": 0.01, "largest_change_in_a_distance_under_3.5_A_from_the_start_A": 0.01, "guest's_Bader_charge_e": 0.69}, "notes_on_the_results": {"doubts": ["In r²SCAN and PBEsol and LAK this cell or the clean one lacks the second, refined self-consistent run, so their difference is less sure."]}}, {"guests_per_nm2": 3.95, "guests'_spacing_along_their_rows_and_between_those_A": [3.2, 8.0], "doubts": ["Some of these results are doubtful; see the notes after them."], "results": {"r²SCAN": {"specific_resistance_fOhm_m2": 0.608, "conductance_per_fOhm_m2": 0.7057, "perfect_crystal's_ballistic_conductance_per_fOhm_m2": 1.24, "percent_of_channels_reflected": 42.9, "program's_estimate_of_the_k_sum's_error_in_the_conductance_percent": 0.8}, "PBEsol": {"specific_resistance_fOhm_m2": 0.572, "conductance_per_fOhm_m2": 0.7366, "perfect_crystal's_ballistic_conductance_per_fOhm_m2": 1.27, "percent_of_channels_reflected": 42.1, "program's_estimate_of_the_k_sum's_error_in_the_conductance_percent": 0.8}, "LAK": {"specific_resistance_fOhm_m2": 0.662, "conductance_per_fOhm_m2": 0.667, "perfect_crystal's_ballistic_conductance_per_fOhm_m2": 1.19, "percent_of_channels_reflected": 44.2, "program's_estimate_of_the_k_sum's_error_in_the_conductance_percent": 0.7}}, "clean_boundary's_specific_resistance_fOhm_m2": {"r²SCAN": 0.588, "PBEsol": 0.56, "LAK": 0.625}, "added_resistance_fOhm_m2": {"r²SCAN": 0.02, "PBEsol": 0.012, "LAK": 0.037}, "added_as_percent_of_the_clean": {"r²SCAN": 3, "PBEsol": 2, "LAK": 6}, "agreement": "The change is within our margin of 3% in some of the methods.", "in_r²SCAN": {"guest's_neighbours_within_1.25_times_its_shortest_bonds_A": {"Mo": [2.93, 2.93, 2.94, 2.94, 3.01, 3.01, 3.02, 3.02, 3.21, 3.24, 3.24, 3.55, 3.55], "Ta": [3.15, 3.15]}, "widening_over_the_clean_boundary_A": 0.08, "grains'_slide_from_the_start_A": 0.02, "largest_change_in_a_distance_under_3.5_A_from_the_start_A": 0.07, "guest's_Bader_charge_e": 0.65}, "notes_on_the_results": {"doubts": ["In r²SCAN and PBEsol and LAK this cell or the clean one lacks the second, refined self-consistent run, so their difference is less sure."]}}], "the_boundary": {"about": "In r²SCAN, for the clean boundary in the periodic bicrystal. A bond joins atoms within 3.8 Å. An atom is disturbed if its neighbours lie, as a root mean square, over a tenth of the shortest bond from their places in either grain.", "lattice_constants_A": [3.151, 3.151, 3.151], "energy_J_m2": 1.951, "excess_volume_A3_per_A2": 0.21, "repeat's_area_A2": 25.3, "the_boundary's_plane_is": "a mirror", "disturbed_atoms_per_nm2": 23.7, "net_bonds_missing_per_nm2": 11.9, "shortest_distances_A": {"bicrystal": {"Mo–Mo": 2.54}, "bulk": {"Mo–Mo": 2.73}}}, "structure_at_3.95_guests_per_nm2": {"guest's_place_among_the_atoms_between_counted_from_0": 16, "repeat_in_the_plane_A": [[3.1508, 0.0, 0.0], [-1.5754, 8.0329, 0.0]], "lower_crystal": {"fills_the_heights_below_A": 3.205, "vectors_A": [[3.1508, 0.0, 0.0], [1.5754, 8.0329, 0.0], [0.0, -3.0896, 0.6179]], "atoms_A": [["Mo", 1.581, 0.002, 6.604]]}, "atoms_between_A": [["Mo", 0.006, 7.415, 3.517], ["Mo", 0.006, 4.325, 4.127], ["Mo", 0.007, 1.232, 4.755], ["Mo", 1.583, 6.179, 5.371], ["Mo", 1.583, 3.085, 5.98], ["Mo", 1.583, 0.006, 6.617], ["Mo", 0.008, 4.948, 7.212], ["Mo", 0.009, 1.855, 7.858], ["Mo", 1.585, 6.81, 8.474], ["Mo", 1.584, 3.69, 9.031], ["Mo", 1.586, 0.62, 9.753], ["Mo", 0.01, 5.579, 10.246], ["Mo", 0.01, 2.424, 10.955], ["Mo", 1.589, 7.439, 11.608], ["Mo", 1.584, 4.238, 11.968], ["Mo", 0.018, 6.085, 13.246], ["Ta", 1.594, 1.266, 13.246], ["Mo", 1.603, 4.238, 14.524], ["Mo", 1.598, 7.439, 14.884], ["Mo", 0.026, 2.423, 15.538], ["Mo", 0.026, 5.578, 16.246], ["Mo", 1.601, 0.62, 16.74], ["Mo", 1.602, 3.689, 17.461], ["Mo", 1.602, 6.809, 18.019], ["Mo", 0.028, 1.854, 18.635], ["Mo", 0.028, 4.947, 19.28], ["Mo", 1.603, 0.005, 19.875], ["Mo", 1.604, 3.084, 20.512], ["Mo", 1.604, 6.178, 21.121], ["Mo", 0.029, 1.231, 21.737], ["Mo", 0.03, 4.324, 22.365], ["Mo", 0.03, 7.414, 22.975]], "upper_crystal": {"fills_the_heights_above_A": 23.287, "vectors_A": [[-3.1508, 0.0, 0.0], [-1.5754, -8.0329, 0.0], [0.0, 3.0896, 0.6179]], "atoms_A": [["Mo", 1.606, 0.001, 19.889]]}}, "run_times": ["r²SCAN relaxation between two leads, in our DFT code (54 atoms): 13 s on one H200.", "r²SCAN relaxation of a bicrystal and its third vector, in our DFT code, 2 runs (126 atoms): 202 to 450 s each on 32 vCPUs (AMD EPYC 9755, Intel Xeon).", "r²SCAN relaxation between two leads, in our DFT code, 2 runs (54 to 162 atoms): 134 to 960 s each on 32 vCPUs (AMD EPYC 9755).", "r²SCAN transmission in our DFT code, 2 runs (80 to 240 atoms): 134 to 374 s each on one H100.", "PBEsol transmission in our DFT code, 2 runs (80 to 240 atoms): 41 to 370 s each on one H100.", "LAK transmission in our DFT code, in which at least one calculation stopped for want of memory (240 atoms): 636 s on 32 vCPUs (AMD EPYC).", "LAK transmission in our DFT code (240 atoms): 573 s on one H100.", "r²SCAN transmission in our DFT code (80 atoms): 797 s on 32 vCPUs (Intel Xeon).", "LAK transmission in our DFT code, 2 runs (80 atoms): 962 to 3,131 s each on 32 vCPUs (AMD EPYC 9755).", "r²SCAN relaxation of a bicrystal and its third vector, in our DFT code, 2 runs (42 atoms): 22 to 101 s each on 16 vCPUs (Intel Xeon, Intel Xeon 6975P-C).", "PBEsol transmission in our DFT code (80 atoms): 1,971 s on 32 vCPUs (AMD EPYC 9755)."]}